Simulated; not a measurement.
{"step": "Mo(CO)3* → Mo(CO)2* + CO*", "face": "Mo(321)", "about": "Part of a network of reactions for the thermal atomic layer deposition of Mo on itself. The slab was cut from the crystal at rev-vdW-DF2's lattice (a = 3.149 Å), and is 8.2 Å thick, with its lowest 45% of atoms held. It has narrow (110) terraces, between close-packed steps. In rev-vdW-DF2's tests of this slab with Cl, CO and an adatom, a finer k-mesh than the energies' moved an energy of adsorption by up to 0.02 eV (0.9%), a wider cell (where the site was the same) by 0.010 eV (0.5%), and more held layers by 0.007 eV (0.4%), where the percentages are of those energies' mean size.", "method": "Plane-wave PAW DFT in our DFT code. rev-vdW-DF2 made the structures and vibrations, from starts that learned potentials proposed, and r²SCAN+rVV10, optB88-vdW and RPBE are single points on those structures. optB88-vdW is close kin to rev-vdW-DF2, so their agreement shows little, and RPBE has no dispersion, so it binds large fragments too weakly. A star marks what is adsorbed. Each fragment is alone in its cell on a clean face, where a film that grows is crowded and rough. Energies are electronic, with no zero-point energy unless they say so. The slab is Mo66, with its lowest 30 atoms held, in a cell of 1.11 nm² by 22.5 Å, with a dipole correction. Its k-mesh is 2×2 shifted for structures and 3×3 for energies, which are extrapolated from a Gaussian smearing of 0.2 eV. Each energy had a search for lower electronic states. rev-vdW-DF2's also tested for a magnet, and the other methods have spin only where it found one. Wavenumbers are with the slab held still, so by the reduced mass the stretch of a bond to one of its atoms is too low, by up to about half where that atom is much the lighter. Reactants and products are each at their lowest found, and apart, from runs that aren't among those timed here. Atoms count as bonded within 1.22 times the sum of their covalent radii plus 0.1 Å, and hollows of different stacking aren't told apart.", "search": "The learned potential PET-MAD began 18 scans and 40 guesses with the bonds half made, and refined the lowest, which it also tried at 24 other places. Another learned potential climbed from 32 copies of the lowest tops. DFT tried 4 of the lowest paths, and a lower one may exist. Moves between sites and conformers are taken to be faster than the step. One calculator jumped between all these structures, which is the likely cause of any warning on its trajectory's energy.", "known_errors": ["Against 15 barriers of small molecules on Ru, Rh, Ir and NiAl, derived from measurements (three are those of functionals that match molecular beams, one of them RPBE), the mean absolute error was 0.41 eV (46% of the mean size) in rev-vdW-DF2, 0.50 (55%) in r²SCAN+rVV10, 0.35 (39%) in optB88-vdW and 0.16 (18%) in RPBE. On average rev-vdW-DF2 put the 7 from the gas 0.56 eV (77%) too low, the 5 splittings on the surface 0.29 eV (31%) too low and the 3 recombinations 0.28 eV (22%) too high. In rev-vdW-DF2, 29 differences between them of over 0.2 eV (0.87 on average) were 58% off, and 86% had the right sign. So rev-vdW-DF2 missed our pass mark (0.2 eV and 25%, with differences under 50% off and 85% right in sign). RPBE met it. Trends between faces are barely tested. No measured case had a halogen, a precursor or a large ligand, or was on Mo or a silicide.", "In all 26 whole reactions that were checked against tabulated enthalpies (of metal halides, carbonyls and RuO₄), all four methods put the way from the gaseous precursor to the film too far uphill, by a mean 1.6 to 1.9 eV a molecule (47% to 57% of the mean size). Their spread doesn't show this error, and how it's shared among the steps is unknown.", "A random 162 steps were searched again on PET-MAD alone, about three times as hard and from another seed. In rev-vdW-DF2 its top was over 0.1 eV lower (about 14% of a typical barrier) in 24, and that much higher in 11. Only 10 of the lower ones were converged saddles that lead to the products, and those were at most 0.5 eV lower.", "As a test of the program alone, VASP made r²SCAN+rVV10 single points on the same structures for 1099 steps of smaller fragments without spin. Its barriers differed from our DFT code's by a mean 0.004 eV (0.6% of their mean size), and by at most 0.03."], "outcome": "The top is a saddle that was converged on DFT's forces, with a negative curvature along its mode. DFT relaxations from its two sides gave the structures before and after it. Those could stop at 0.05 eV/Å, so either may be a shelf and no true minimum.", "top_above_the_reactants_eV": {"rev-vdW-DF2": 0.42, "r²SCAN+rVV10": 0.44, "optB88-vdW": 0.4, "RPBE": 0.35, "range": "0.09 eV, 22% of their mean size (0.04 eV without RPBE)"}, "reaction_energy_eV": {"rev-vdW-DF2": -0.2, "r²SCAN+rVV10": -0.15, "optB88-vdW": -0.19, "RPBE": -0.29, "range": "0.14 eV, 67% of their mean size (0.05 eV without RPBE)", "signs": "agree"}, "rates": {"about": "By transition-state theory, at kT/h over the highest in free energy of the top and the two sides, with no tunnelling, diffusion or count of equivalent paths. Where two fragments meet, a constant is per site, and is to be multiplied by both coverages. The adsorbate's atoms vibrate harmonically on a rigid slab, with imaginary modes and those under 50 cm⁻¹ raised to that, which understates the entropy of what is loosely bound.", "°C": [200, 300, 400], "forward": {"rev-vdW-DF2_zero_point_change_to_the_top_eV": -0.01, "rev-vdW-DF2_prefactor_over_the_top_at_300_°C_per_s": "9.8e+12", "log10_rate_constant_per_s": {"rev-vdW-DF2": [8.6, 9.4, 9.9], "r²SCAN+rVV10": [8.3, 9.2, 9.8], "optB88-vdW": [8.8, 9.5, 10.1], "RPBE": [9.3, 10.0, 10.5], "range": [1.0, 0.8, 0.7], "range_without_RPBE": [0.5, 0.3, 0.3]}}, "backward": {"rev-vdW-DF2_zero_point_change_to_the_top_eV": 0.0, "rev-vdW-DF2_prefactor_over_the_top_at_300_°C_per_s": "3.0e+12", "log10_rate_constant_per_s": {"rev-vdW-DF2": [5.9, 7.0, 7.8], "r²SCAN+rVV10": [6.2, 7.3, 8.1], "optB88-vdW": [6.2, 7.3, 8.1], "RPBE": [5.7, 6.9, 7.7], "range": [0.5, 0.4, 0.4], "range_without_RPBE": [0.3, 0.3, 0.3]}}}, "in_rev-vdW-DF2": {"apart": {"Mo(CO)3*": "Mo to 6 Mo; C to 1 Mo; O to 2 Mo (×3); C to 3 Mo; C to 4 Mo", "Mo(CO)2*": "Mo to 6 Mo; C to 2 Mo; C to 4 Mo; O to 3 Mo", "CO*": "C to 4 Mo; O to 1 Mo"}, "along_the_path": {"before": {"eV_against_the_top_on_the_structures_mesh": -0.45, "parting_Mo1–C2_Å": 2.15, "bonded": "Mo to 6 Mo; C to 3 Mo; O to 2 Mo (×3); C to 4 Mo; C to 1 Mo"}, "top": {"eV_against_the_top_on_the_structures_mesh": 0.0, "parting_Mo1–C2_Å": 3.01, "bonded": "Mo to 6 Mo; C to 3 Mo; O to 2 Mo; C to 4 Mo; O to 3 Mo; C to 1 Mo; O to 1 Mo"}, "after": {"eV_against_the_top_on_the_structures_mesh": -0.17, "parting_Mo1–C2_Å": 3.57, "bonded": "Mo to 6 Mo; C to 3 Mo; O to 2 Mo; C to 4 Mo; O to 3 Mo; C to 2 Mo; O to 1 Mo"}}, "at_the_top": {"bonds_to_the_slab_Å": {"Mo1–Mo(s)": [2.6, 2.61, 2.77, 2.95, 3.03, 3.09], "C2–Mo(s)": [1.98, 2.22, 2.41], "O3–Mo(s)": [2.24, 2.29], "C4–Mo(s)": [2.17, 2.3, 2.3, 2.31], "O5–Mo(s)": [2.15, 2.25, 2.53], "C6–Mo(s)": [2.22], "O7–Mo(s)": [2.14]}, "own_bonds_Å": {"C2–O3": 1.3, "Mo1–C4": 2.19, "C4–O5": 1.41, "Mo1–C6": 2.0, "C6–O7": 1.26}, "bader_charge_e": -3.06, "bader_charges_e": {"Mo1": 0.6, "C2": -0.06, "O3": -1.1, "C4": -0.46, "O5": -1.05, "C6": 0.15, "O7": -1.14}, "work_function_eV": {"clean": 4.45, "with_it": 4.72}, "d_band_centre_of_the_bonded_atoms_when_clean_eV": -0.18, "largest_move_of_a_slab_atom_Å": 0.26, "wavenumbers_cm-1": "48i 94 138 140 173 194 206 246 252 322 324 346 364 395 412 449 465 474 842 1232 1344", "structure_Å": "Mo1 0.00 0.00 0.86; C2 1.07 2.81 0.99; O3 1.73 3.63 1.76; C4 -1.68 1.28 0.30; O5 -2.95 1.30 0.93; C6 0.61 -1.83 1.38; O7 0.92 -2.98 1.79; Mo(s) 1.07 -1.68 -1.43; Mo(s) -0.97 0.12 -1.56; Mo(s) -0.19 2.60 -0.54; Mo(s) 2.00 0.74 -0.63; Mo(s) -1.05 -2.43 0.03; Mo(s) -2.90 -0.65 0.03; Mo(s) 1.01 5.07 0.14; Mo(s) 3.06 3.07 0.05; Mo(s) -2.94 2.06 -1.48; Mo(s) -5.01 1.35 0.02; Mo(s) 1.14 -4.32 0.13"}}, "run_times": ["a search for a fragment's poses with the learned potential PET-MAD (73 atoms): 655 s on 16 vCPUs (AMD EPYC).", "a search for a step's saddles with the learned potential PET-MAD (73 atoms): 483 s on 16 vCPUs (AMD EPYC).", "rev-vdW-DF2 search for a saddle and its ends in our DFT code, with the learned potential PET-MAD choosing the steps, 2 runs (73 atoms): 1,056 to 1,250 s each on 16 vCPUs (AMD EPYC, Intel Xeon).", "rev-vdW-DF2 relaxation of a slab in our DFT code (66 atoms): 29 s on 16 vCPUs (AMD EPYC).", "rev-vdW-DF2 single point on a slab in our DFT code, with a search for lower electronic states, 3 runs (66 to 73 atoms): 15 to 515 s each on 16 vCPUs (AMD EPYC, Intel Xeon).", "r²SCAN+rVV10 single point on a slab in our DFT code, with a search for lower electronic states, 2 runs (66 to 73 atoms): 109 to 131 s each on 16 vCPUs (AMD EPYC).", "optB88-vdW single point on a slab in our DFT code, with a search for lower electronic states, 2 runs (66 to 73 atoms): 31 to 81 s each on 16 vCPUs (AMD EPYC).", "RPBE single point on a slab in our DFT code, with a search for lower electronic states, 2 runs (66 to 73 atoms): 29 to 123 s each on 16 vCPUs (AMD EPYC, Intel Xeon).", "searches for saddles and their ends with a learned potential, and not DFT (73 atoms): 38 s on one shared H100.", "rev-vdW-DF2 force constants of an adsorbate by finite differences in our DFT code, 2 runs (73 atoms): 909 to 1,035 s each on 16 vCPUs (Intel Xeon)."]}